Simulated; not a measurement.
{"formula": "BaHgZnF6", "space_group": "P312", "property": "band gap", "method": {"name": "HSE06, without phonons or spin–orbit coupling, but for the values that name the coupling", "program": "dft"}, "notes": ["HSE06's band edges were sought on its k-mesh, at points where the ground state's bands lie at or near their edges, and where its own levels pointed to a narrower gap. So a place that symmetry doesn't fix is usually taken from those bands, and is only rough.", "The change that spin–orbit coupling makes to the gap is from HSE06 made self-consistent with it.", "Coordinates of k are in the reciprocal axes of the conventional cell."], "structure": {"cell": {"a": 5.729, "c": 5.472}, "sites": [["Ba", "1a", 0, 0, 0], ["Hg", "1d", "1/3", "2/3", 0.5], ["Zn", "1f", "2/3", "1/3", 0.5], ["F", "6l", 0.3807, 0.0347, 0.7114]], "relaxed_in": "r²SCAN", "starting_structure": "a calculated one from the Alexandria database"}, "values": {"band_gap_eV": 4.97, "gap_type": "indirect", "valence_top_at": "near k = (0.34, 0.33, 0.1)", "conduction_bottom_at": "Γ", "least_direct_gap_eV": 5.1, "least_direct_gap_at": "Γ", "band_gap_with_spin_orbit_eV": 4.87, "least_direct_gap_with_spin_orbit_eV": 4.97}, "ground_state": {"method": "r²SCAN", "program": "dft", "energy_above_hull_meV_per_atom": 58, "band_gap_eV": 3.49, "band_gap_with_spin_orbit_eV": 3.42, "magnetic_order": "none"}, "notes_on_the_results": {"on_the_method": {"known_error": "In our tests on ten ionic halides to which it gave 4 to 6 eV, HSE06 was 1.1 to 2.6 eV narrower than the measured band gap."}}, "run_times": {"this_property": ["HSE06 single point with band energies, 2 runs (9 atoms, bands at 1 k-point): 9 s (3×3×3 k-mesh) and 17 s (4×4×4 k-mesh) on 16 vCPUs (Intel Xeon).", "HSE06+SOC single point with band energies (9 atoms, 3×3×3 k-mesh, bands at 1 k-point): 74 s on 16 vCPUs (Intel Xeon).", "Together these used 27 vCPU-minutes."]}}